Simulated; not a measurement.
{"formula": "TiNb3N4", "space_group": "Pm-3m", "property": "phonon spectrum", "method": {"name": "harmonic phonons by finite displacements in r²SCAN", "program": "Our DFT code for the forces and phonopy 4.13 for the interpolation, with our own scripts for the force constants and sums", "known_error": "In our tests of r²SCAN, 11 of 136 crystals with a measured structure had an imaginary mode, and in 7 crystals whose lowest mode was at 20i to 73i cm⁻¹, VASP's lay within 9 cm⁻¹ of it."}, "notes": ["The force constants are from frozen waves at 5 distinct wavevectors, on a superlattice that is at least 12 Å across.", "The electrons are smeared by 0.15 eV, which weakens any anomaly that comes from the Fermi surface.", "The zone's boundary is listed only where a wave doubles the cell.", "In a metal an imaginary mode can depend on the functional: in our test on a compound without moments, one of about 70i cm⁻¹ in r²SCAN was a real 75 in PBEsol.", "The k-points can move a metal's low modes far: in our tests a denser mesh raised one by half in one metal, and made a large imaginary one real in another.", "The dispersion's lines are in the reciprocal axes of the conventional cell, and run from Γ up to the wave that doubles the primitive cell. A point with * is interpolated, which is least sure for the lowest branches, and can make a real mode imaginary.", "A negative frequency is an imaginary one."], "caution": "Some of these results are doubtful; see the notes after them.", "structure": {"cell": {"a": 4.373}, "sites": [["Ti", "1a", 0, 0, 0], ["Nb", "3c", 0, 0.5, 0.5], ["N", "1b", 0.5, 0.5, 0.5], ["N", "3d", 0.5, 0, 0]], "relaxed_in": "r²SCAN", "starting_structure": "an ordered model of a disordered alloy, made by putting other elements into a structure from the Materials Project or the Crystallography Open Database and relaxing it with the learned potential PET-OMat"}, "values": {"has_imaginary_modes": true, "most_imaginary_frequency_cm-1": -199, "most_imaginary_at": "Γ", "highest_frequency_cm-1": 607, "optical_frequencies_at_gamma_cm-1": [-199, -199, -199, 93, 93, 93, 138, 138, 138, 417, 417, 417, 465, 465, 465, 492, 492, 492, 495, 495, 495], "frequencies_at_zone_boundary_cm-1": {"X": [-120, -120, 107, 107, 115, 115, 158, 158, 183, 190, 199, 207, 419, 419, 458, 458, 480, 480, 484, 484, 490, 594, 598, 607], "R": [97, 97, 97, 114, 114, 114, 133, 133, 163, 163, 163, 191, 451, 451, 458, 539, 539, 539, 567, 567, 567, 577, 577, 577], "M": [101, 134, 137, 137, 153, 153, 161, 173, 173, 185, 192, 192, 405, 466, 470, 470, 471, 474, 563, 563, 573, 589, 592, 592]}, "dispersion_cm-1": {"(ζ, 0, 0)": {"ζ = 0": [-199, -199, -199, 0, 0, 0, 93, 93, 93, 138, 138, 138, 417, 417, 417, 465, 465, 465, 492, 492, 492, 495, 495, 495], "ζ = 1/8*": [-190, -190, -181, 67, 67, 75, 80, 80, 95, 131, 131, 131, 418, 418, 436, 464, 464, 487, 490, 490, 493, 493, 511, 512], "ζ = 1/4*": [-166, -166, -108, 52, 52, 106, 106, 120, 135, 135, 135, 145, 420, 420, 461, 461, 468, 485, 485, 489, 489, 539, 549, 554], "ζ = 3/8*": [-135, -135, 70, 70, 120, 120, 128, 155, 155, 167, 181, 190, 419, 419, 458, 458, 481, 481, 485, 485, 486, 579, 587, 591], "ζ = 1/2": [-120, -120, 107, 107, 115, 115, 158, 158, 183, 190, 199, 207, 419, 419, 458, 458, 480, 480, 484, 484, 490, 594, 598, 607]}, "(ζ, ζ, 0)": {"ζ = 0": [-199, -199, -199, 0, 0, 0, 93, 93, 93, 138, 138, 138, 417, 417, 417, 465, 465, 465, 492, 492, 492, 495, 495, 495], "ζ = 1/8*": [-182, -177, -169, 67, 73, 74, 87, 89, 105, 111, 126, 138, 419, 435, 438, 463, 485, 488, 488, 490, 505, 510, 510, 511], "ζ = 1/4*": [-138, -96, -82, 47, 49, 81, 97, 108, 125, 133, 163, 186, 416, 459, 462, 465, 479, 479, 529, 537, 538, 545, 545, 548], "ζ = 3/8*": [-42, 103, 107, 126, 129, 133, 138, 144, 153, 156, 185, 199, 408, 467, 470, 472, 472, 473, 553, 561, 567, 575, 580, 581], "ζ = 1/2": [101, 134, 137, 137, 153, 153, 161, 173, 173, 185, 192, 192, 405, 466, 470, 470, 471, 474, 563, 563, 573, 589, 592, 592]}, "(ζ, ζ, ζ)": {"ζ = 0": [-199, -199, -199, 0, 0, 0, 93, 93, 93, 138, 138, 138, 417, 417, 417, 465, 465, 465, 492, 492, 492, 495, 495, 495], "ζ = 1/8*": [-175, -162, -162, 41, 74, 74, 87, 87, 103, 103, 125, 154, 434, 434, 438, 485, 485, 490, 502, 502, 505, 509, 509, 510], "ζ = 1/4": [-97, -84, -84, -63, -48, -48, 103, 103, 132, 132, 136, 212, 450, 450, 455, 521, 521, 531, 534, 534, 538, 541, 541, 545], "ζ = 3/8*": [60, 66, 66, 108, 108, 117, 117, 126, 139, 139, 141, 193, 453, 453, 459, 535, 535, 548, 556, 562, 562, 567, 567, 569], "ζ = 1/2": [97, 97, 97, 114, 114, 114, 133, 133, 163, 163, 163, 191, 451, 451, 458, 539, 539, 539, 567, 567, 567, 577, 577, 577]}}, "density_of_states": {"bin_width_cm-1": 40, "percent_of_modes": [1, 5, 12, 16, 7, 1, 0, 0, 0, 0, 5, 11, 13, 10, 11, 0], "percent_imaginary": 7.4}, "mean_frequency_cm-1": null, "zero_point_energy_meV_per_atom": null, "vibrational_entropy_J_per_K_mol_atoms": null, "isochoric_heat_capacity_J_per_K_mol_atoms": null}, "ground_state": {"method": "r²SCAN", "program": "our DFT code", "energy_above_hull_meV_per_atom": 178, "magnetic_order": "none"}, "notes_on_the_results": {"notes": ["The imaginary modes weren't calculated again with more k-points, although too few can make one where the bands are steep.", "There are imaginary modes at 3 of the 5 wavevectors that were calculated. The lowest calculated mode is 199i cm⁻¹ at Γ. It has 79% of its kinetic energy on Nb and 17% on N. N moves furthest. So the crystal, as calculated, would distort at 0 K, unless zero-point motion prevents it. Heat can make such a structure stable, which harmonic phonons can't show.", "The sums over the modes don't count as values, since they need every mode to be real. With every imaginary mode, which is 7.4% of all, taken as a real one of the same size, the sums over the zone give a mean frequency of 315 cm⁻¹, a zero-point energy of 58.6 meV per atom, and at 298 K an entropy of 24.6 and a heat capacity of 19.8 J/(K·mol of atoms). The lowest gap in the spectrum runs from 213 to 405 cm⁻¹."]}, "run_times": {"this_property": ["Our DFT code, r²SCAN single point (8 atoms, 1,024 k-points): 9 s on 4 vCPUs (AMD EPYC).", "Our DFT code, r²SCAN single point, 13 runs: from 16 s (8 atoms, 1,024 k-points) to 89 s (32 atoms, 256 k-points) on 16 vCPUs (AMD EPYC), summing to 8.9 min.", "phonopy, phonon spectrum and thermal properties from given force constants (8 atoms): 1 s on 4 vCPUs (Intel Xeon).", "phonopy, phonon density of states from given force constants (8 atoms): 2 s on 4 vCPUs (AMD EPYC).", "phonopy, phonon dispersion from given force constants (8 atoms): 1 s on 4 vCPUs (AMD EPYC).", "Together these used 2.4 vCPU-hours."]}}